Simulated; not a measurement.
{"what": "Modifying a surface, as before an etch: added S, on bare RuAl(110)", "coverage": "12 S atoms in the cell, which is 12.0 per nm², or 3/2 for each (1×1) cell of the unreconstructed face", "series": "The coverage changes, through 1, 4, 8, 12 and 16 in the cell.", "method": "Plane-wave PAW DFT in our DFT code, with a smooth cutoff centred on 570 eV, a Γ-centred 3×3 mesh, a dipole correction, and Gaussian smearing of 0.2 eV, extrapolated to zero. Slabs and gases were relaxed in r²SCAN+rVV10. RPBE and rev-vdW-DF2 are single points on the r²SCAN+rVV10 structures and lattice, and of those only rev-vdW-DF2 has dispersion. The cell keeps the untreated lattice, so a modified layer can be strained. Energies have no zero-point, thermal or spin–orbit terms, and none is a barrier. Each slab's energy had a search for lower electronic states, spin-polarised ones included. Each gas is the lowest of a few shapes, in each functional's own lowest spin, which needn't be the measured ground state.", "starting_surface": "Al₃₂Ru₃₂, over 100.2 Å². The slab was cut from the bulk crystal, with 4 atomic layers. The lowest 2 are held at the bulk's places. In r²SCAN+rVV10 this slab is slightly lower with weak magnetic moments, which may be an artefact of the functional.", "search": "Basin hopping with short anneals, on the learned potentials PET-MAD-XS and PET-MAD-S (1.6), which have no spin, tried 16,933 structures, with the added atoms on the surface, in its bonds and beneath it. From the lowest, 400 more were tried on another learned potential. The lowest structures with other added elements were also tried here, first on a learned potential. The surface's own atoms could move, but none was added or lost. A structure didn't count if a molecule had come off, if two like added atoms had bonded, if one lay among the held atoms, or if it stood over 6 Å above the starting top. DFT calculated 20 of them and relaxed 3, with PET-MAD-S choosing the optimiser's steps. The lowest in this cell needn't be the real surface's form, nor one that it can reach.", "known_errors": "This kind's check against measurements passed for structures, and missed for energies and levels. In r²SCAN+rVV10, 25 bond lengths of adatoms on metals, Si and Ge were off by a mean 1.3% (0.03 Å), and the commonest site was right in all 30 layers, though for I on Ni(100) the lowest structure was a rebuilt one, and not the measured overlayer. It overbound H, O, Cl and I on metals by a mean 12% of the bond to the free atom (0.41 eV in 14 cases, against a mark of 8%), and by 28% in the four with a halogen. On those 14, rev-vdW-DF2 erred by 12% and RPBE by 5%. They take the lowest calculated coverage, which can be below the measured one. In r²SCAN+rVV10, eight changes of a work function, ionisation energy or electron affinity were off by a mean 38% (0.51 eV, against a mark of 25%), and 11 of 12 measured signs were right. The largest error was 87% (2.6 eV), for O on diamond, where the search found a rebuilt layer that the real surface needn't have. Against nine measured enthalpies of reactions among main-group gases, the bare electronic energies were off by a mean 2% (0.16 eV) in r²SCAN+rVV10, 8% in RPBE, 5% in rev-vdW-DF2 and 2% in HSE06. Against four of tungsten's fluorides, which also lack spin–orbit coupling, r²SCAN+rVV10 overbound by a mean 7% (0.9 eV). Removal energies haven't been checked against measurements, and aren't etch rates. They can jump by several eV between coverages, with how well the hole heals. Of about 1,600 whose remaining atoms another calculation also reached, a fifth were over 10% lower with the rest in its lowest known form. RPBE's removal energies can be far below the others'. In one test each on Si, TiN and HfO₂, relaxing the slabs in RPBE at its own volume raised them by 1, 5 and 19% (up to 0.65 eV), which closed under a fifth of that difference. A second search, twice as hard and from another seed, ended over 0.05 eV a cell above or below the first in 3 of 78 plain overlayers, and in 33 of 76 rebuilt layers. Those 33 differed by a median 3% of the mean reaction energy (0.04 eV), and four by over 10%. On the same structures and one k-point, VASP differed from our DFT code by a mean 0.7% in both 173 reaction energies (0.01 eV) and 100 removal energies (0.03 eV). Lower structures can still have been missed. A rebuilt layer's shift of levels depends on the structure that its search ended in, which all the methods share. In 76 such layers a second search moved it by a mean 22% (0.24 eV) in r²SCAN+rVV10, and by up to 2 eV, with a change of sign. It moved 78 plain overlayers' shifts by a mean 4%, and seven of those by 0.05 to 0.5 eV.", "doubts": ["Some of these results are doubtful; see the notes after them."], "lowest_structure_in_r²SCAN+rVV10": "Back bonds broken in the cell: 14. Added atoms that lie beneath a neighbour: 2. Atoms other than H, N, O, S and halogens that lie over 1.2 Å from the starting places that they best match: 3 Al (up to 3.3 Å; 3 lifted by over 1.5 Å, and at most 2.6).", "reaction_energies_eV (negative is downhill)": [{"reaction": "1/2 S₂(g) → S(surface)", "mean_from_the_starting_surface": {"r²SCAN+rVV10": -2.32, "RPBE": -1.68, "rev-vdW-DF2": -2.21}, "methods_on_its_sign": "they agree", "mean_from_8_to_12_in_the_cell": {"r²SCAN+rVV10": -1.26, "RPBE": -0.68, "rev-vdW-DF2": -1.25}}, {"reaction": "S(g) → S(surface)", "mean_from_the_starting_surface": {"r²SCAN+rVV10": -4.75, "RPBE": -4.02, "rev-vdW-DF2": -4.67}, "methods_on_its_sign": "they agree"}, {"reaction": "H₂S(g) → S(surface) + H₂(g)", "mean_from_the_starting_surface": {"r²SCAN+rVV10": -1.5, "RPBE": -0.91, "rev-vdW-DF2": -1.44}, "methods_on_its_sign": "they agree"}], "taking_off_an_atom": {"about": "The energy to take one atom of the surface into the gas, alone or with ligands from within 5 Å. PET-MAD-S ranked up to 12 unlike atoms that have enough within that reach, mostly with only their own and the nearest others, and DFT relaxed what the easiest of those left behind. That had no further search, so each value is an upper bound on its reaction's energy in this cell. A lone atom was taken from a modified site. Bonds and moves are net changes, since a like atom can drop into the hole. Only these products were tried.", "from_this_surface": [{"leaves_as": "Ru(g)", "its_unpaired_electrons_in_r²SCAN+rVV10": 4, "energy_eV": {"r²SCAN+rVV10": 6.79, "RPBE": 5.95, "rev-vdW-DF2": 7.2}, "methods_on_the_sign": "they agree", "bonds_cut": {"Al–Ru": 4, "Ru–S": 3, "Ru–Ru": 1}, "net_bonds_gained_by_the_rest": {"Al–S": 1}, "atoms_tried": 8, "largest_move_of_the_rest_Å": 0.41, "doubts": ["Some of these results are doubtful; see the notes after them."], "notes_on_the_results": {"doubts": ["It's magnetic in r²SCAN+rVV10 (2.4 μB over all atoms) but hardly or not at all in RPBE, so that may be r²SCAN's known excess of magnetism."]}}], "from_the_starting_surface": [{"leaves_as": "Ru(g)", "its_unpaired_electrons_in_r²SCAN+rVV10": 4, "energy_eV": {"r²SCAN+rVV10": 7.37, "RPBE": 6.73, "rev-vdW-DF2": 7.73}, "methods_on_the_sign": "they agree", "bonds_cut": {"Al–Ru": 6}, "atoms_tried": 1, "largest_move_of_the_rest_Å": 0.07, "doubts": ["Some of these results are doubtful; see the notes after them."], "notes_on_the_results": {"doubts": ["It's magnetic in r²SCAN+rVV10 (4.3 μB over all atoms) but hardly or not at all in RPBE, so that may be r²SCAN's known excess of magnetism."]}}]}, "the_modified_layer": {"about": "All in r²SCAN+rVV10, as means over each group. For the surface's own atoms, two numbers are the values before and after the modification. Bonds are judged by distance. A back bond joins two of the starting surface's atoms, other than H and terminal groups, and counts as broken once it's 25% longer or another atom has gone into it. ICOHP (more negative for a stronger covalent bond, and not a bond energy) and the bond order ICOBI come from our DFT code's own, still provisional projection, and compare only between bonds of the same elements. Bader's charges are left out where their basins are in doubt. Löwdin's depend on the projection, and show only trends.", "added_atoms": [{"atoms": "3 S, bonded to 2 Al", "height_over_those_Å": 1.16, "Bader_charge_e": -1.47, "Löwdin_charge_e": -0.37, "S–Al": {"length_Å": 2.189, "ICOHP_eV": -6.56, "ICOBI": 0.95}}, {"atoms": "3 S, bonded to 1 Al and 2 Ru", "height_over_those_Å": 1.68, "Bader_charge_e": -0.88, "Löwdin_charge_e": -0.09, "S–Ru": {"length_Å": 2.351, "range_Å": [2.3, 2.39], "ICOHP_eV": -2.77, "ICOBI": 0.49}, "S–Al": {"length_Å": 2.298, "range_Å": [2.27, 2.33], "ICOHP_eV": -5.04, "ICOBI": 0.66}}, {"atoms": "2 S, bonded to 2 Al and 2 Ru, with at least one of those over 0.6 Å above it", "height_over_those_Å": 1.14, "Bader_charge_e": -1.01, "Löwdin_charge_e": -0.12, "S–Ru": {"length_Å": 2.39, "range_Å": [2.35, 2.45], "ICOHP_eV": -2.41, "ICOBI": 0.43}, "S–Al": {"length_Å": 2.375, "range_Å": [2.29, 2.53], "ICOHP_eV": -4.37, "ICOBI": 0.55}}, {"atoms": "2 S, bonded to 6 Ru", "height_over_those_Å": 0.44, "Bader_charge_e": -0.57, "Löwdin_charge_e": 0.17, "S–Ru": {"length_Å": 2.448, "range_Å": [2.29, 2.71], "ICOHP_eV": -2.08, "ICOBI": 0.32}}, {"atoms": "1 S, bonded to 2 Ru", "height_over_those_Å": 1.64, "Bader_charge_e": -0.58, "Löwdin_charge_e": 0.0, "S–Ru": {"length_Å": 2.272, "ICOHP_eV": -3.31, "ICOBI": 0.6}}, {"atoms": "1 S, bonded to 4 Ru", "height_over_those_Å": 0.86, "Bader_charge_e": -0.62, "Löwdin_charge_e": 0.1, "S–Ru": {"length_Å": 2.357, "range_Å": [2.32, 2.45], "ICOHP_eV": -2.62, "ICOBI": 0.41}}], "lowest_and_highest_added_atom_over_the_starting_top_Å": [-0.21, 3.86], "mean_distance_to_the_nearest_like_added_atom_Å": {"S": 3.32}, "the_surface's_atoms": [{"atoms": "5 Al, bonded to 1 S of the added atoms", "rise_Å": 0.0, "Bader_charge_e": [1.72, 2.16], "change_of_Löwdin_charge_e": 0.15, "back_bonds_an_atom": {"before": 6.0, "kept": 6.0}, "kept_back_bonds": {"to": "Ru", "length_Å": [2.574, 2.581], "ICOHP_eV": [-1.89, -1.68], "ICOBI": [0.346, 0.27]}}, {"atoms": "1 lifted Al, bonded to 2 S of the added atoms", "rise_Å": 2.29, "Bader_charge_e": [1.72, 2.19], "change_of_Löwdin_charge_e": 0.48, "back_bonds_an_atom": {"before": 6.0, "kept": 2.0, "broken": 4.0}, "kept_back_bonds": {"to": "Ru", "length_Å": [2.577, 2.678], "ICOHP_eV": [-2.08, -1.78], "ICOBI": [0.394, 0.299]}}, {"atoms": "2 lifted Al, bonded to 3 S of the added atoms", "rise_Å": 2.52, "Bader_charge_e": [1.72, 2.25], "change_of_Löwdin_charge_e": 0.57, "back_bonds_an_atom": {"before": 6.0, "kept": 1.0, "broken": 5.0}, "kept_back_bonds": {"to": "Ru", "length_Å": [2.578, 2.646], "ICOHP_eV": [-2.08, -1.8], "ICOBI": [0.394, 0.334]}}, {"atoms": "4 Ru, bonded to 1 S of the added atoms", "rise_Å": 0.12, "Bader_charge_e": [-2.05, -1.66], "change_of_Löwdin_charge_e": 0.01, "size_of_the_Hirshfeld_moment_μB": [0.08, 0], "back_bonds_an_atom": {"before": 8.0, "kept": 7.0, "broken": 1.0}, "kept_back_bonds": {"to": "Al", "length_Å": [2.572, 2.608], "ICOHP_eV": [-1.68, -1.63], "ICOBI": [0.256, 0.253]}}, {"atoms": "3 Ru, bonded to 2 S of the added atoms", "rise_Å": 0.14, "Bader_charge_e": [-1.9, -1.07], "change_of_Löwdin_charge_e": 0.09, "size_of_the_Hirshfeld_moment_μB": [0.23, 0], "back_bonds_an_atom": {"before": 6.7, "kept": 5.7, "broken": 1.0, "new": {"Ru": 0.3}}, "kept_back_bonds": {"to": "Al", "length_Å": [2.576, 2.63], "ICOHP_eV": [-1.85, -1.57], "ICOBI": [0.327, 0.251]}}, {"atoms": "6 Ru, bonded to 3 S of the added atoms", "rise_Å": 0.05, "Bader_charge_e": [-1.83, -0.79], "change_of_Löwdin_charge_e": 0.08, "size_of_the_Hirshfeld_moment_μB": [0.3, 0], "back_bonds_an_atom": {"before": 6.0, "kept": 4.8, "broken": 1.2, "new": {"Ru": 1.2}}, "kept_back_bonds": {"to": "Al", "length_Å": [2.577, 2.655], "ICOHP_eV": [-1.91, -1.55], "ICOBI": [0.361, 0.258]}}], "broken_back_bonds_in_the_cell": 14, "the_cell's_net_and_summed_absolute_moments_μB": {"before": [0.01, 6.2], "after": [-0.06, 2.4], "note": "2.4 of that last sum lies on the held atoms at the slab's back, and not in the modified layer."}}, "levels_eV": {"work_function_before_and_after": {"r²SCAN+rVV10": [4.83, 6.19], "RPBE": [4.58, 5.88], "rev-vdW-DF2": [4.93, 6.12]}, "its_change": {"r²SCAN+rVV10": 1.35, "RPBE": 1.29, "rev-vdW-DF2": 1.19}}, "other_structures": {"others_that_r²SCAN+rVV10_relaxed_to_within_0.01_to_0.2_eV_a_cell": 0, "some_with_other_sites_or_bonds (which needn't be the next lowest)": [{"r²SCAN+rVV10_energy_above_this_one_eV_a_cell": 0.89, "added_atoms": "8 S bonded to 1 Al and 2 Ru; 4 S bonded to 2 Al and 2 Ru. Broken bonds of the surface's own: 0."}]}, "structure": {"about": "Relaxed in r²SCAN+rVV10, in Cartesian Å, and without its 32 deepest atoms.", "cell": [[11.907, 0.0, 0.0], [-5.954, 8.42, 0.0], [0.0, 0.0, 26.0]], "added": ["S 10.39 0.06 12.15", "S 7.12 6.00 11.76", "S 7.55 2.36 11.76", "S 1.57 7.75 10.11", "S 1.49 0.85 10.09", "S 1.50 4.40 10.06", "S -1.67 3.45 10.03", "S -1.57 7.78 10.03", "S 4.63 3.45 9.99", "S 4.35 6.70 8.19", "S 7.45 6.12 8.12", "S 7.48 2.24 8.08"], "others": ["Al 5.96 7.63 10.87", "Al 9.12 1.18 10.75", "Al 7.32 4.18 10.57", "Ru 5.98 0.01 8.46", "Ru -0.06 4.19 8.43", "Ru 3.06 4.24 8.40", "Ru -3.04 8.40 8.38", "Ru -5.85 8.28 8.33", "Al 1.43 6.24 8.33", "Ru 8.85 0.10 8.32", "Ru -3.04 4.30 8.30", "Ru 6.07 4.14 8.29", "Al 4.34 1.99 8.28", "Al -1.37 1.95 8.28", "Al -1.44 6.30 8.28", "Al 1.51 2.20 8.24", "Ru 5.93 6.29 6.37", "Ru 5.99 2.03 6.33", "Ru 3.03 6.29 6.33", "Ru -3.05 6.35 6.31", "Ru 8.91 2.10 6.29", "Ru 0.00 6.30 6.24", "Ru 0.00 2.14 6.22", "Ru 2.98 2.12 6.21", "Al -1.50 8.41 6.17", "Al 1.50 4.22 6.17", "Al -1.51 4.22 6.15", "Al 10.43 0.06 6.13", "Al 4.49 4.15 6.13", "Al 1.50 8.34 6.13", "Al 1.47 0.06 6.12", "Al 7.45 4.20 6.04"]}, "notes_on_the_results": {"doubts": ["It's magnetic in r²SCAN+rVV10 (2.4 μB over all atoms) but hardly or not at all in RPBE, so that may be r²SCAN's known excess of magnetism.", "Of the starting surface: It's magnetic in r²SCAN+rVV10 (6.2 μB over all atoms) but hardly or not at all in RPBE, so that may be r²SCAN's known excess of magnetism."]}, "run_times": ["r²SCAN+rVV10 relaxation of the starting surface in our DFT code, with other functionals' single points (64 atoms): 1,956 s on 16 vCPUs (AMD EPYC).", "r²SCAN+rVV10 relaxations of a gas in our DFT code, with other functionals' single points, 5 runs (1 to 3 atoms): 29 to 671 s each on 8 vCPUs (AMD EPYC).", "relaxations with the treatment undone, on the learned potential PET-MAD-S (1.6): 37 s on 32 vCPUs (AMD EPYC).", "r²SCAN+rVV10 relaxations of the surfaces that products leave behind, in our DFT code, with other functionals' single points, 2 runs (63 to 75 atoms): 566 to 1,085 s each on 32 vCPUs (AMD EPYC).", "basin hopping on the learned potentials PET-MAD-XS and PET-MAD-S (1.6), 2 runs (76 atoms): 1,095 to 1,651 s each on 16 vCPUs (AMD EPYC).", "random changes to structures, with no calculation, 2 runs: 6 to 7 s each on 4 vCPUs (AMD EPYC).", "relaxations with a learned potential, and not DFT, 5 runs (76 atoms): 2 to 24 s each on one shared H100.", "r²SCAN+rVV10 relaxations of a coverage's candidates in our DFT code, with other functionals' single points (76 atoms): 5,408 s on 32 vCPUs (Intel Xeon)."]}